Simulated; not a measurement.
{"formula": "Mn2CrSe4", "space_group": "P-1", "property": "band gap", "method": {"name": "HSE06, without phonons or spin–orbit coupling", "program": "dft", "known_error": "In our tests HSE06 left no gap in two magnets that are measured to have one of about 1 eV or more."}, "notes": ["The calculation keeps the crystal's symmetry, so it could miss a gap that needs orbitals or charges to order, or atoms to pair.", "The remaining notes are on the crystal's structure and ground state.", "Without a U, r²SCAN can turn an insulating sulfide or selenide with moments into a metal, as r²SCAN did GaV₄S₈ in our tests, though most such metals had no gap in HSE06 either.", "r²SCAN can give a metal moments that are too large, or that the real one lacks, and can choose the wrong order."], "caution": "The crystal's structure or ground state is in some doubt; see the notes after the results.", "values": {"band_gap_eV": 0.0}, "structure": {"cell": {"a": 3.763, "b": 6.455, "c": 6.724, "alpha": 63.99, "beta": 74.96, "gamma": 86.47}, "sites": [["Mn", "2i", 0.2938, 0.302, 0.46], ["Cr", "1a", 0, 0, 0], ["Se", "2i", 0.1045, 0.4341, 0.776], ["Se", "2i", 0.3794, 0.0244, 0.263]], "relaxed_in": "r²SCAN", "starting_structure": "a calculated one from the Alexandria database"}, "ground_state": {"method": "r²SCAN", "program": "dft", "energy_above_hull_meV_per_atom": 58, "band_gap_eV": 0.0, "magnetic_order": "antiferromagnetic", "kind_of_order_is_decided_in_this_method": false}, "notes_on_the_results": {"notes": ["The valence and conduction bands overlap, by at least 0.33 eV.", "The remaining notes are on the crystal's structure and ground state.", "The crystal's relaxation began in space group C2/m with 7 atoms in the primitive cell, and didn't keep that symmetry.", "Another structure of this formula, one built by analogy with a form of Mn₂CrO₄, in space group Imma, lies 38 meV per atom below the crystal.", "The magnetic order is undecided, since the lowest states are too close to rank with confidence.", "Against the structure on which the magnetic orders were first compared, the lowest one's relaxation strains the crystal by up to 4.4% and shifts atoms by up to 0.11 Å."]}, "run_times": {"this_property": ["HSE06 single point with band energies, 2 runs (14 atoms, 60 k-points, bands at 12 k-points, spin-polarised): 96 s to 2.0 min each on 16 vCPUs (AMD EPYC).", "PBEsol+U single point, 6 runs (14 atoms, 12 k-points, spin-polarised): 9 to 11 s each on 4 vCPUs (AMD EPYC), summing to 57 s.", "PBEsol+U search for the lowest filling of the orbitals (14 atoms, 12 k-points, spin-polarised, light settings): 36 s on 4 vCPUs (AMD EPYC).", "Together these used 64 vCPU-minutes."]}}